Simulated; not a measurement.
{"formula": "Hf2CoB2", "space_group": "P4/mbm", "property": "relaxed structure and formation energy", "method": {"name": "r²SCAN", "program": "dft", "known_error": "On magnetic metals in our tests, it missed measured formation enthalpies by 0.08 eV per atom and volumes by 2% on average. Its competing phases and elements may have used any of our builds. Put on one zero, their energies agreed within 0.13 meV per atom in nine of ten, but about one magnetic run in fifty ended in another state."}, "notes": ["A learned potential took the relaxation's first steps, and DFT finished it. No distortion of lower symmetry was looked for, except any that an order of spins or orbitals brings, so the crystal may be unstable against one.", "The values with spin–orbit coupling rest on a further run, with no atom moved and the spins started along c. All the others leave it out.", "The hull is built from a list of measured and predicted phases of these elements, in the same method. Most of those were relaxed by a learned potential and then loosely by DFT, which in a few left the potential's cell as it was.", "In our tests the cohesive energies of 22 transition metals missed by 0.4 eV per atom on average, and a compound carries its elements' errors in proportion.", "The states at the Fermi level are averaged over about 0.1 eV.", "The formation energy is relative to hcp Hf, ferromagnetic fcc Co (lower in r²SCAN than its usual form) and α-rhombohedral B.", "Our list of phases has no other structure of this formula, so none was compared.", "r²SCAN puts the magnetic metals Cr, Fe and Co too low in energy beside many of their compounds, so one that has been made can seem unstable, most of all where that element is among its competing phases. In our tests, the formation energies of CoSb, Co₂P, Zr₂Co, HfCo₂, FeGe, FeSi and Cr₃Si lay about 0.1 to 0.2 eV per atom above measured ones, but those of Pt's alloys with Cr or Fe (CrPt₃, FePt, FePt₃ and Fe₃Pt) lay about as far below.", "r²SCAN can give a metal moments that are too large, or that the real one lacks, and can choose the wrong order."], "values": {"formation_energy_eV_per_atom": -0.728, "energy_above_hull_meV_per_atom": 79, "cohesive_energy_eV_per_atom": 6.69, "band_gap_eV": 0.0, "states_at_fermi_level_per_eV_per_atom": 0.31, "unenhanced_sommerfeld_coefficient_mJ_per_K2_per_mol_of_atoms": 0.73, "density_g_per_cm3": 11.69, "volume_Å3_per_atom": 12.43, "magnetic_order": "ferromagnetic", "kind_of_order_is_decided_in_this_method": true, "net_moment_μB_per_formula_unit": 1.29, "formation_energy_with_spin_orbit_eV_per_atom": -0.73, "band_gap_with_spin_orbit_eV": 0.0, "states_at_fermi_level_with_spin_orbit_per_eV_per_atom": 0.32, "dimensions_of_bonding": 3, "is_polar": false, "nearest_neighbours_Å": {"B–B": 1.77, "Hf–B": 2.47, "Co–B": 2.5}, "neighbours": {"Hf": "6 B (4 at 2.47 and 2 at 2.49 Å), 4 Co at 2.79 Å and 7 Hf (5 at 3.15 and 2 at 3.36 Å)", "Co": "4 B at 2.50 Å and 8 Hf at 2.79 Å", "B": "1 B at 1.77 Å, 6 Hf (4 at 2.47 and 2 at 2.49 Å) and 2 Co at 2.50 Å"}, "shortest_distances_of_other_pairs_Å": {"Co–Co": 3.36}, "lowest_mixture_of_other_formulas": [{"formula": "HfB2", "space_group": "P6/mmm", "share_of_atoms": 0.6, "formation_energy_eV_per_atom": -1.07, "structure_is_from": "the Materials Project"}, {"formula": "HfCo", "space_group": "Pm-3m", "share_of_atoms": 0.4, "formation_energy_eV_per_atom": -0.412, "structure_is_from": "the Materials Project"}], "energy_above_that_mixture_meV_per_atom": 79}, "structure": {"cell": {"a": 6.087, "c": 3.356}, "sites": [["Hf", "4g", 0.1831, 0.6831, 0], ["Co", "2b", 0, 0, 0.5], ["B", "4h", 0.3973, 0.8973, 0.5]], "relaxed_in": "r²SCAN", "before_relaxation": {"source": "a calculated one from the Alexandria database", "space_group": "P4/mbm", "cell": {"a": 5.92, "c": 3.503}, "sites": [["Hf", "4g", 0.1805, 0.6805, 0], ["Co", "2b", 0, 0, 0.5], ["B", "4h", 0.3887, 0.8887, 0.5]]}}, "run_times": {"relaxation_and_ground_state": ["The learned potential PET-OMat, first guess at the structure, which DFT may not use (10 atoms): 11 s on 4 vCPUs (Intel Xeon).", "r²SCAN single point, 9 runs: from 13 s (10 atoms, 252 k-points, light settings) to 58 s (20 atoms, 128 k-points, spin-polarised, light settings) on 4 vCPUs (Intel Xeon), summing to 4.2 min.", "r²SCAN single point, 8 runs (spin-polarised): from 8 s (10 atoms, 640 k-points) to 81 s (40 atoms, 196 k-points) on 16 vCPUs, summing to 3.9 min.", "r²SCAN relaxation, 7 runs (spin-polarised): from 14 s (10 atoms, 300 k-points, 7 steps) to 69 s (40 atoms, 72 k-points, 4 steps) on 16 vCPUs (Intel Xeon), summing to 3.4 min.", "r²SCAN single point with band energies (10 atoms, 784 k-points, bands at 183 k-points, spin-polarised): 14 s on 16 vCPUs (Intel Xeon).", "r²SCAN single point with density of states (10 atoms, 225 k-points, 1,800-point k-mesh for the density of states, spin-polarised): 13 s on 16 vCPUs (Intel Xeon).", "r²SCAN+SOC single point with density of states (10 atoms, 225 k-points, 1,800-point k-mesh for the density of states): 50 s on 16 vCPUs (Intel Xeon).", "Together these used 2.6 vCPU-hours."]}}